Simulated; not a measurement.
{"formula": "LiTa3O8", "space_group": "C2/c", "property": "point defect", "of": {"defect": "N on O's site", "site": ["O", "8f", 0.1166, 0.3219, 0.0754]}, "method": {"name": "r²SCAN supercell at one k-point, searched from several starting structures in PBEsol, corrected for its size, and set against HSE06's band edges, with the energies of the states that are stable or nearly so from a larger supercell of 192 atoms", "program": "VASP 6.6.1, with our DFT code for the band edges and the permittivity, and pydefect 0.10.1 for the correction", "known_error": "Twenty-four acceptors' levels were 0.26 eV from measured ones on average, and mostly too deep; formation energies were 0.5 eV off for Schottky and Frenkel pairs, nearly all in halides, and a like calculation of neutral oxygen vacancies was 0.8 eV off; those tests had no larger supercell, with which 21 acceptors' error fell from 0.22 to 0.16 eV."}, "notes": ["The remaining notes are on the crystal's structure and ground state.", "In a wide-gap oxide of Ti, V, Nb, Ta, Mo or W, the gap in r²SCAN is typically 0 to 15% below the measured edge of absorption, by our tests."], "caution": "Some of these results are doubtful; see the notes after them.", "structure": {"cell": {"a": 9.429, "b": 11.565, "c": 5.045, "beta": 90.95}, "sites": [["Li", "4e", 0, 0.1571, 0.25], ["Ta", "4e", 0, 0.6692, 0.25], ["Ta", "8f", 0.2406, 0.0868, 0.7463], ["O", "8f", 0.1167, 0.197, 0.6048], ["O", "8f", 0.1166, 0.3219, 0.0754], ["O", "8f", 0.1325, 0.4365, 0.5817], ["O", "8f", 0.1461, 0.0491, 0.0639]], "relaxed_in": "r²SCAN", "starting_structure": "a calculated one from the Materials Project"}, "values": {"host_band_gap_eV": 4.94, "stable_charges": null, "transition_levels": [{"charges": "+3/+2", "above_valence_band_eV": 1.42, "below_conduction_band_eV": 3.52}, {"charges": "+2/+1", "above_valence_band_eV": null, "below_conduction_band_eV": null}, {"charges": "+1/-1", "above_valence_band_eV": null, "below_conduction_band_eV": null}], "formation_energy_with_fermi_level_at_valence_band_top_eV": {"+3": -3.2, "+2": -1.79, "+1": null, "0": 2.65, "-1": 4.71}, "formation_energy_with_fermi_level_in_mid_gap_eV": null, "growth_for_these_energies": {"favours_the_defect": "most", "chemical_potentials_from_elements_at_0_K_eV": {"N": -1.03, "O": -3.58}, "in_equilibrium_with": ["N₂ gas at 1000 K and 1 bar", "solid LiTaO₃ from the Materials Project", "solid TaON from the Materials Project"]}, "unpaired_electrons": {"+3": null, "+2": 1, "+1": 0, "-1": 0}, "capture_of_a_carrier": {"charge_before": 0, "captures": "electron", "zero_phonon_line_eV": 2.87, "relaxation_energy_eV": 1.33, "mean_phonon_energy_meV": 58, "huang_rhys_factor": 23.0, "classical_barrier_to_nonradiative_capture_eV": 0.44, "emission_peak_if_radiative_eV": 1.54, "emission_width_at_300_K_eV": 0.73}}, "ground_state": {"method": "r²SCAN", "program": "our DFT code", "energy_above_hull_meV_per_atom": 0, "magnetic_order": "none"}, "notes_on_the_results": {"notes": ["Charges from +3 to −1 were calculated, in a supercell of 96 atoms whose images lie 10.1 Å apart. There, at one mean-value k-point, away from Γ, VASP relaxed 120 defect structures with PBEsol, and then, with r²SCAN, the best at each charge that the defect held. A relaxation stops, often at its first step in the second functional, once it is predicted to gain under 4 meV more in the first or 8 meV in the second, and that gain is counted. One that runs out of steps may have up to 50 meV left. The size correction (after Kumagai and Oba) uses a static permittivity of 24 to 30 by axis. Each of three sites of O had its own search through the charges. The numbers here are for the site O2, on which the defect costs least in r²SCAN, to within 0.05 eV, at a charge of +2. Of the four sites that O has, only three were calculated.", "Aligned by the mean electrostatic potential, HSE06's valence-band top lies 0.70 eV below r²SCAN's, and its conduction-band bottom 0.33 eV above r²SCAN's, whose gap is 3.91 eV with the supercell's settings. These values leave out spin–orbit coupling, which narrows the ground state's gap by 0.03 eV. Unless it is said below, a deep level stays put while those edges move, so its depth changes by that edge's shift.", "With r²SCAN, VASP also relaxed the states that are stable or nearly so in a larger supercell, of 192 atoms whose images lie 13.7 Å apart, and corrected them likewise. That changed their energies by +0.14 eV at +3, +0.07 eV at +2, +0.02 eV at +1, 0.00 eV at 0 and +0.01 eV at −1. The results include those changes, while the structures, the relaxation that follows a capture and any other state's energy are the first cell's. Counting from the valence-band top, the first cell alone gave (+3/+2) at 1.49 eV; (+2/−1) at 2.18 eV. Not all of that is settled.", "At a charge of −1, it has 2 Ta at 1.90 Å and 1 Li at 2.24 Å, where O had 2 Ta at 1.92 to 1.96 Å and 1 Li at 2.38 Å. At a charge of +2, with one unpaired electron and 66% of the atoms' spin on one N, it has 1 O at 1.37 Å, where O had 2 Ta at 1.92 to 1.96 Å (of which 2 Ta are now 2.22 to 2.29 Å away), and lies 0.8 Å off the site, and one O atom has moved 0.8 Å towards the defect's site. At a charge of +3, with two unpaired electrons and 63% of the atoms' spin on one N, it has 1 O at 1.27 Å, where O had 2 Ta at 1.92 to 1.96 Å (of which 2 Ta are now 2.43 to 2.56 Å away), and lies 0.9 Å off the site.", "At a charge of 0 the defect can capture an electron from the conduction-band bottom, which frees 2.87 eV. The atoms then move, by 3.2 amu^½ Å in mass-weighted distance, and give 1.33 eV to phonons, so the emission peaks at 1.54 eV. Of that relaxation, 0.33 eV is the correction for the cell's size, mostly for the ions' polarisation beyond it. The motion and its forces are only those within the cell. By the forces that set off that motion, the phonons' mean energy is 58 meV, and so the Huang–Rhys factor is 23. That makes the band 0.66 eV wide at half its height in the cold, and 0.73 eV at 300 K. The two states' parabolas cross 0.44 eV up, which is the classical barrier to capture without light. Any error in HSE06's gap passes into these energies. This capture is at the level (0/−1), 2.07 eV above the valence-band top and 2.87 eV below the conduction-band bottom. That isn't among the levels above, since the state at a charge of 0 misses being stable by 0.10 eV where it comes nearest. In that state, with one unpaired electron and 72% of the atoms' spin on one N, it has 2 Ta at 2.01 to 2.04 Å and 1 Li at 2.26 Å, where O had 2 Ta at 1.92 to 1.96 Å and 1 Li at 2.38 Å. Stiff modes rule the phonons' mean energy, so the Huang–Rhys factor is a lower bound. The electron is taken from its band's edge, though by this method it first traps itself in this crystal, by perhaps 0.16 eV, which would lower the zero-phonon line by as much. In our tests in GaN, this method's emission peaks were 0.15 to 0.9 eV too low.", "The spin isn't settled, since in the first supercell, with no unpaired electrons the charge of +3 lies only about 0.12 eV higher than with two.", "The levels on the other sites are only for information, and are from r²SCAN's energies in the first supercell, counted from HSE06's valence-band top. On O1 it costs 0.18 eV less in mid-gap, and has (+3/+2) at 1.59 eV; (+2/−1) at 1.87 eV. On O4 it costs 0.04 eV more in mid-gap, and has (+3/0) at 2.03 eV; (0/−1) at 2.14 eV.", "The closed shell at a charge of +1 came out unstable beside a stable open one, from whose structure it wasn't started. So a lower form or spin of it may have been missed, and its energy and levels aren't settled. That charge may be the lowest in mid-gap, so the energy there isn't settled.", "These numbers aren't settled, and are only for information. The charges that came out stable are +3, +2 and −1. With the Fermi level at the valence-band top, the formation energy came out at 0.59 eV at a charge of +1. Counted from the valence-band top, the runs put the level (+2/−1) at 2.17 eV. In mid-gap the formation energy came out at 2.24 eV.", "N₂ and O₂ are taken as no richer than at 1000 K and 1 bar, and all else is at 0 K. With the Fermi level less than 1.07 eV above the valence-band top, or less than 0.23 eV below the conduction-band bottom, its energy is below zero, so it would form until it had pushed the Fermi level back.", "Its structure at a charge of +1 isn't described here, and may differ by bonds that are broken or made. Each charge's spin was chosen at a k-point that splits degenerate levels, and in PBEsol unless another came close there, so a higher one may be the true one. Only the nearest neighbours are listed, so longer bonds may be left out. An element's sites are numbered in the order in which the structure lists them. In such a compound of Ta, HSE06's gap may be too wide as well as too narrow, and the levels' depths err with it. The edges' error also passes into the formation energies of charged states, and of those with a shallow or localised carrier."]}, "run_times": {"this_property": ["Our DFT code, r²SCAN single point (24 atoms, 36 k-points): 7 s on 4 vCPUs (AMD EPYC 9R45).", "Our DFT code, HSE06 single point with band energies (24 atoms, 24 k-points, bands at 6 k-points): 64 s on 16 vCPUs (AMD EPYC).", "Our DFT code, r²SCAN single point with band energies (24 atoms, 90 k-points, bands at 4 k-points): 7 s on 16 vCPUs (AMD EPYC).", "Our DFT code, r²SCAN DFPT Γ-point phonons, permittivity and Born charges with their ground state (24 atoms, 36 k-points, further k-points of its own for the field's response): 52 s on 16 vCPUs (AMD EPYC).", "pydefect, finite-size charge corrections, 132 runs: 2 to 4 s each on 4 vCPUs, summing to 5.0 min.", "Its runs, timed or not, include those on the perfect crystal, and any on an element, but not those behind its hull of competing phases."]}}